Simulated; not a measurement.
{"formula": "GaSn2", "space_group": "R-3m", "property": "optical response and colour of a metal", "method": {"name": "r²SCAN", "program": "dft", "known_error": "In our tests on 21 metals, its reflectance near 633 nm missed the measured one by 4 percentage points in the median, but by 19 to 28 in copper, TiN and AuAl₂, and in an earlier test by 38 in VN."}, "notes": ["The spectrum is that of independent particles, without local fields or spin–orbit coupling. The free electrons' damping isn't calculated, but taken as 0.1 eV. The transitions between bands are smeared by 0.1 eV, and their lifetimes, which would smooth peaks and dips, are left out.", "A reflectance is a flat surface's at normal incidence, and the colour is that of its mirror reflection in daylight. They and ε are means over polarisations. The film is free-standing and has that mean ε, and the sunlight is AM1.5G. The sphere is far smaller than the wavelength, and a value for a range is a mean over photon energy.", "The lowest plasmon is taken as the first energy at which ε₁ rises through zero with an ε₂ under 2, or under 5 if that zero is sharp. The strongest peak of energy loss can lie far higher. Over 8 eV ε₁ often grazes zero, so the plasmon can be many eV wide, and another zero could have counted. Its energy hasn't been tested against measurement.", "The remaining notes are on the crystal's structure and ground state.", "r²SCAN puts grey tin, the reference for Sn, about 0.1 eV per atom too far below white tin, the metal (against the real difference in Mehl et al., arXiv:2010.07168). So a metal's formation energy can be about 0.1 eV too high for each Sn atom, as our fit to measured intermetallics also finds, with a wide scatter. That changes its energy above the hull only where elemental Sn is a competing phase."], "values": {"unscreened_plasma_energy_of_free_electrons_eV": 9.72, "polarisation_of_plasmon_and_onset": "none, as they are those of the mean ε", "lowest_plasmon_eV": 13.74, "interband_onset_eV": null, "reflectance_percent": {"450 nm": 88, "550 nm": 87, "633 nm": 83, "650 nm": 82}, "permittivity_at_633_nm": {"ε1": -47, "ε2": 47}, "interband_ε2": {"0.5 eV": 58, "0.75 eV": 25, "1 eV": 20, "1.25 eV": 29, "1.5 eV": 43, "2 eV": 41, "3 eV": 6.9, "5 eV": 3.3}, "plasmonic_quality_−ε1/ε2_at_633_nm": 0.99, "colour_CIELAB": {"L*": 94, "a*": -1, "b*": -1, "C*": 2}, "sunlight_absorbed_by_an_opaque_piece_percent": 16, "daylight_through_a_10_nm_film_percent": 8, "width_of_hyperbolic_range_eV": 0.0, "absorption_of_a_small_sphere_in_water_um2_per_um3": {"400 to 700 nm": 3.8, "700 to 1350 nm": 2.3}, "mean_interband_ε2_from_800_to_2500_nm": 31}, "structure": {"cell": {"a": 5.393, "c": 8.679}, "sites": [["Ga", "3a", 0, 0, 0], ["Sn", "6c", 0, 0, 0.3231]], "relaxed_in": "r²SCAN", "starting_structure": "a calculated one from the Alexandria database"}, "ground_state": {"method": "r²SCAN", "program": "dft", "energy_above_hull_meV_per_atom": 132, "magnetic_order": "none"}, "notes_on_the_results": {"notes": ["The free electrons' plasma energy is 9.72 eV (9.7 across c and 9.8 along c). With the transitions between bands, the lowest plasmon lies at 13.74 eV, where the mean ε₁ rises through zero and ε₂, with the free electrons' part, is 0.13.", "Up to 8 eV, the mean ε₂ of the transitions between bands has local peaks of 60 at 1.7 eV, 3.6 at 4.9 eV and 2.9 at 5.6 eV. It is already over 1 at 0.3 eV, the lowest energy that is looked at, so no onset is given. A clear window, in which it stays under 1 just above the plasmon, is looked for only where the plasmon lies under 5 eV.", "At 633 nm, depending on the polarisation, it reflects 82% across c and 86% along c, a contrast of 5 points by the unrounded values.", "Between 0.5 and 5 eV, a small sphere of it in water absorbs with its most prominent peak at 4.72 eV, where its cross-section for each volume is 109 μm² per μm³ and ε is −4.3 + 2.8i for the polarisation that absorbs most. The sphere's plasmon needs ε₁ near −3.5 and a small ε₂.", "The remaining notes are on the crystal's structure and ground state.", "The crystal's relaxation began in space group C2/m with 3 atoms in the primitive cell, and ended within 0.03 Å of the higher symmetry of space group R-3m."]}, "run_times": {"this_property": ["r²SCAN single point with independent-particle optics (3 atoms, 900 k-points, 225-point k-mesh for the optics, 44 bands, k·p interpolation between the k-points): 89 s on 4 vCPUs (Intel Xeon)."]}}